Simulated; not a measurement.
{"fragment": "BH3", "formula": "BH3", "covered_by": "F*, 8 in the cell, or 7.1 a nm²", "face": "Mo(110)", "about": "Part of a network of reactions for the thermal atomic layer deposition of Mo on itself. The slab was cut from the crystal at rev-vdW-DF2's lattice (a = 3.149 Å), and is 6.7 Å thick, with its lowest 50% of atoms held. In rev-vdW-DF2's tests of this slab with Cl, CO and an adatom, a finer k-mesh than the energies' moved an energy of adsorption by up to 0.03 eV (1.5%), a wider cell (where the site was the same) by 0.02 eV (0.8%), and more held layers by 0.02 eV (0.9%), where the percentages are of those energies' mean size. ", "method": "Plane-wave PAW DFT in our DFT code. rev-vdW-DF2 made the structures and vibrations, from starts that learned potentials proposed, and r²SCAN+rVV10, optB88-vdW and RPBE are single points on those structures. optB88-vdW is close kin to rev-vdW-DF2, so their agreement shows little. RPBE has no dispersion, so it binds large fragments too weakly, to the slab and to each other. A star marks what is adsorbed. Energies are electronic, with no zero-point energy unless they say so. PET-MAD ran with D3 dispersion. The slab is Mo64, with its lowest 32 atoms held, in a cell of 1.12 nm² by 22.5 Å, with a dipole correction. Its k-mesh is 2×2 shifted for structures and 3×3 for energies, which are extrapolated from a Gaussian smearing of 0.2 eV. Each energy had a search for lower electronic states. rev-vdW-DF2's also tested for a magnet, and the other methods have spin only where it found one. In a bond or a structure the slab's atoms are marked (s) and the layer's (l), and z is from the slab's highest atom under the layer alone. Atoms count as bonded within 1.22 times the sum of their covalent radii plus 0.1 Å, and hollows of different stacking aren't told apart. Wavenumbers are with the slab held still, so by the reduced mass the stretch of a bond to one of its atoms is too low, by up to about half where that atom is much the lighter. The layer is held still too, so the stretch of a heavy atom's bond to one of its light atoms can be several times too low. The layer's copies are spectators, and whatever the equation names is added to them. Every structure has that same count, which stay whole on the slab but are arranged anew, and its energy is taken against the layer alone, as its own search arranged it, which needn't be the lowest way. What is added can squeeze the spectators into the rest of a small cell, which can cost more than on a wide face at this coverage. Only a metal atom that is added, bare or in a complex, may bond to spectators, and not if one of its ligands is their like. Any other bond to one counts as another species, and so as another step. Whether such a layer would form, or last at a process's temperature, isn't tested here.", "the_layer_alone_in_rev-vdW-DF2": {"copies_by_their_bonds": {"F to 2 Mo": 8}}, "known_errors": ["Against 9 binding energies of H, O and small molecules on Ru, Rh and Ir, derived from measurements, the mean absolute error was 0.33 eV (29% of the mean size) in rev-vdW-DF2, 0.49 (43%) in r²SCAN+rVV10, 0.33 (29%) in optB88-vdW and 0.29 (25%) in RPBE. In rev-vdW-DF2, all of them were too strong. RPBE's error is mostly that of NH₃ and two alkanes, which it binds too weakly or not at all. In rev-vdW-DF2, 7 differences between them of over 0.2 eV (0.61 on average) were 25% off, and 100% had the right sign. So rev-vdW-DF2 missed our pass mark (0.2 eV and 25%, with differences under 50% off and 85% right in sign). Trends between faces are barely tested. No measured case had a halogen, a precursor or a large ligand, or was on Mo or a compound.", "That check is of clean faces. Among spectators only two values were checked, water's binding among O on Ru and CO's barrier to burning among O on Rh (with 0.44 of a layer, against the measured 0.5), and the mean absolute error was 0.18 eV (20% of the mean size) in rev-vdW-DF2, 0.33 (37%) in r²SCAN+rVV10, 0.18 (21%) in optB88-vdW and 0.27 (30%) in RPBE. These are too few for a pass.", "A lower arrangement may exist. A fragment that is no step's reactant has seldom had such a start.", "Of 161 random states and tops on covered faces, a search twice as long from another seed found one lower by over 0.1 eV for 29 (18%), by 1.12 eV at most, and only a higher one for 25. It found one for 1 of the 2 that had none.", "In 14 random cases with no spin in the narrower cells, VASP's r²SCAN+rVV10 gave the saddles' heights over their two ends within 0.008 eV of this program's on average (1.0% of their mean size), and 0.04 eV at worst."], "search": "The learned potential PET-MAD relaxed 72 starts, and then 32 changes to the lowest. Some were set aside, as it bonded to a spectator (9 starts). Another learned potential relaxed the lowest again. DFT relaxed 5 of the proposed structures.", "reaction": "BH3(g) → BH3*", "its_energy_eV": {"covered": {"rev-vdW-DF2": -2.34, "r²SCAN+rVV10": -2.78, "optB88-vdW": -2.13, "RPBE": -1.56, "range": "1.22 eV, 55% of their mean size (0.65 eV without RPBE)", "signs": "agree"}, "clean": {"rev-vdW-DF2": -2.97, "r²SCAN+rVV10": -3.18, "optB88-vdW": -2.81, "RPBE": -2.44}}, "rise_from_the_clean_face_eV": {"rev-vdW-DF2": 0.63, "r²SCAN+rVV10": 0.4, "optB88-vdW": 0.67, "RPBE": 0.88, "range": "0.48 eV, 74% of their mean size (0.27 eV without RPBE)", "signs": "agree"}, "in_rev-vdW-DF2": {"bonded": "B to 3 Mo; H to 1 Mo (×3)", "bonded_on_the_clean_face": "B to 3 Mo; H to 1 Mo (×3)", "bonds_to_the_slab_Å": {"B1–Mo(s)": [2.3, 2.31, 2.33], "H2–Mo(s)": [1.96], "H3–Mo(s)": [2.03], "H4–Mo(s)": [2.17]}, "own_bonds_Å": {"B1–H2": 1.29, "B1–H3": 1.27, "B1–H4": 1.25}, "bader_charge_e": -0.64, "bader_charges_e": {"B1": 0.88, "H2": -0.49, "H3": -0.51, "H4": -0.52}, "work_function_eV": {"the_layer_alone": 5.54, "with_it": 5.35}, "wavenumbers_cm-1": "301 374 429 489 570 734 903 1063 1187 1883 2068 2220", "to_the_nearest_spectators_Å": ["H4–F(l) 2.53", "H3–F(l) 2.74", "H2–F(l) 3.52"], "structure_Å": "B1 0.00 0.00 1.57; H2 -1.04 0.69 1.89; H3 1.06 0.60 1.93; H4 -0.06 -1.14 2.06; Mo(s) -1.39 0.91 -0.03; Mo(s) -0.42 -1.66 -0.01; Mo(s) 1.40 0.86 -0.05; F(l) -2.08 -2.54 1.47; F(l) 1.67 3.24 1.57; F(l) -3.79 2.85 1.47"}, "run_times": ["a search for a fragment's layers with the learned potential PET-MAD (90 atoms): 5,253 s on 16 vCPUs (AMD EPYC).", "anneals by molecular dynamics, and relaxations with a learned potential, and not DFT (72 atoms): 98 s on one shared H100.", "relaxations with a learned potential, and not DFT, 2 runs (72 to 76 atoms): 1 to 2 s each on one shared H100.", "rev-vdW-DF2 relaxation of a slab in our DFT code, 10 runs (72 to 76 atoms): 40 to 407 s each on 16 vCPUs (AMD EPYC, Intel Xeon).", "rev-vdW-DF2 single point on a slab in our DFT code, with a search for lower electronic states, 3 runs (72 to 76 atoms): 21 to 308 s each on 16 vCPUs (AMD EPYC).", "a search for a fragment's poses with the learned potential PET-MAD (68 atoms): 85 s on 16 vCPUs (AMD EPYC).", "a search for a fragment's poses among spectators with the learned potential PET-MAD (76 atoms): 360 s on 16 vCPUs (Intel Xeon).", "r²SCAN+rVV10 single point on a slab in our DFT code, with a search for lower electronic states, 2 runs (72 to 76 atoms): 111 to 351 s each on 16 vCPUs (AMD EPYC, Intel Xeon).", "optB88-vdW single point on a slab in our DFT code, with a search for lower electronic states, 2 runs (72 to 76 atoms): 48 to 123 s each on 16 vCPUs (AMD EPYC, Intel Xeon).", "RPBE single point on a slab in our DFT code, with a search for lower electronic states, 2 runs (72 to 76 atoms): 32 to 66 s each on 16 vCPUs (AMD EPYC, Intel Xeon).", "rev-vdW-DF2 force constants of an adsorbate by finite differences in our DFT code (76 atoms): 571 s on 16 vCPUs (Intel Xeon)."]}